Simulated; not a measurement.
{"molecule": "Te(NEtMe)2", "what": "The cross section and rate for the ionisation of bis(ethylmethylamido)tellurium by electrons, with its polarisability, in the gas", "formula": "C6H16N2Te", "ligands": {"NEtMe": "ethylmethylamido"}, "about": "Each species is calculated as one molecule in vacuum, in its lowest form found. Molecules are chosen to fill series, and some have never been made.", "series": ["The ions of M(NEtMe)2, in the gas", "The ions of Te(NEtMe)X, in the gas", "The ions of TeX2, in the gas", "The ions of TeH₂₋ₙ(NEtMe)ₙ, in the gas", "The ions of TeCl₂₋ₙ(NEtMe)ₙ, in the gas", "The ions of Te(NH2)₂₋ₙ(NEtMe)ₙ, in the gas", "The ions of Te(NHMe)₂₋ₙ(NEtMe)ₙ, in the gas", "The ions of Te(NEtMe)₂₋ₙ(OH)ₙ, in the gas"], "method": {"structure": "The lowest form found of the neutral, a singlet, from starts that the learned potential OrbMol-v2 proposed. It was relaxed in ωB97X-D3(BJ), in PySCF.", "cross_section": "The binary-encounter-Bethe (BEB) model of Kim and Rudd (Phys. Rev. A 50, 3954), a formula with no fitted constant, on the binding and kinetic energies of Hartree–Fock orbitals from PySCF 2.15.1. Those are in def2-TZVP. The level with the largest share (90%) of the orbital that ωB97X-D3(BJ)'s ion lacks is moved to ωB97M-V's vertical ionisation energy, as is any that lies above that, and the others keep Hartree–Fock's energies, which are often too deep. The rates depend strongly on those levels, so they're rougher than the peak. It's the total over all the ions that a collision gives, but leaves out excitation followed by autoionisation. Orbitals of like energies are listed together. Atoms beyond Ne have that basis uncontracted, and SBKJC core potentials, after Huo and Kim (Chem. Phys. Lett. 319, 576). Ionisation from those cores is left out.", "on_G₀W₀'s_levels": "The same sum, on ωB97X-D3(BJ)'s orbitals in that basis, with their binding energies from PySCF's G₀W₀ (density-fitted, by analytic continuation), and with no level moved. Each estimates a band of the photoelectron spectrum, without spin–orbit coupling, though beyond about 20 eV a real band often breaks up into satellites. Levels that DFT puts deeper than 40 eV only keep DFT's energies, and are marked so. A level's make-up is Löwdin's, in the free atoms' orbitals.", "dipole_and_polarisability": "ωB97M-V without its VV10 term, in PySCF, with all electrons in x2c-TZVPPall and diffuse functions. The polarisability is the electronic part alone, from the dipole in small static fields."}, "checks_against_measurements": ["On 13 measured peak cross sections of main-group molecules (etchants, CO2 and halides of Si, Ga, Ge and Sn), BEB on Hartree–Fock's levels is off by a mean of 1.54 Å² (20.6%), and it misses the limits that were set beforehand (20% in values, 50% in their differences, and 85% of those with the right sign). Its mean signed error is -9.8%, and its largest is 3.71 Å². Its differences between related molecules are 38% off, and 10 of the 11 that are clearly not zero have the right sign. On those 13, BEB on G₀W₀'s levels is off by 22.7%, and misses the limits too. On 7 more (alcohols, oxides of nitrogen and C2H2), which are too few to judge, the two are off by 12.5% and 20.6%, or 16.1% and 19.5% with a rough value for SiMe4.", "The rates, and the cross sections away from the peak, aren't checked.", "On 240 measured photoelectron bands up to 20 eV, of 50 small closed-shell molecules with no metal (matched in order), G₀W₀ is off by a mean of 0.24 eV (1.6%) and at most 1.0 eV, which passes the limit of 3% that was set beforehand. On 58 measured first bands of closed shells, many with heavy atoms, G₀W₀ is off by a mean of 0.15 eV (1.3%) and at most 0.5 eV, which passes the limit of 3% that was set beforehand. Radicals' aren't checked.", "On 16 measured polarisabilities (of hydrides, halides, three metallocenes and OsO4), ωB97M-V is off by a mean of 0.31 Å³ (3.6%), which passes the limit of 6% that was set beforehand, as do its trends. It had no case like this one, so this counts as unchecked."], "vertical_ionisation_energy_eV": {"ωB97M-V": 7.81, "PBE0-D3(BJ)": 7.55, "r²SCAN-D4": 7.35, "B2GP-PLYP-D3(BJ)": 7.71, "CCSD(T)": 7.79}, "Hartree–Fock_orbitals_[binding_eV,kinetic_eV,electrons]": [[8.0, 14.9, 2, "moved to the ionisation energy"], [9.2, 44.3, 2], [10.0, 43.0, 2], [11.5, 27.3, 2], [12.7, 32.4, 2], [13.3, 32.3, 4], [13.7, 32.2, 2], [14.0, 30.3, 2], [14.7, 29.0, 6], [15.4, 31.6, 2], [16.0, 32.0, 2], [16.3, 26.7, 4], [17.1, 28.3, 4], [17.7, 26.8, 2], [19.9, 30.0, 2], [21.7, 36.5, 2], [23.0, 28.6, 2], [24.7, 35.5, 4], [27.3, 36.8, 4], [32.5, 45.2, 4], [305.8, 436.0, 12], [423.1, 601.9, 4]], "BEB_cross_section_Å²": {"8 eV": 0.0657, "10 eV": 0.912, "12 eV": 2.11, "15 eV": 4.4, "20 eV": 9.75, "30 eV": 17.7, "50 eV": 24.1, "70 eV": 25.3, "100 eV": 24.5, "200 eV": 19.2, "500 eV": 11.1, "1000 eV": 6.72}, "its_peak": {"eV": 72, "Å²": 25.4}, "BEB_rate_coefficient_for_Maxwellian_electrons_m³_per_s": {"kT = 2 eV": {"value": 1.2e-15, "with_the_methods'_highest_and_lowest_ionisation_energies": [1.2e-15, 1.5e-15]}, "kT = 3 eV": {"value": 7.1e-15, "with_the_methods'_highest_and_lowest_ionisation_energies": [7.1e-15, 8.1e-15]}, "kT = 5 eV": {"value": 3.9e-14, "with_the_methods'_highest_and_lowest_ionisation_energies": [3.9e-14, 4.2e-14]}, "kT = 10 eV": {"value": 1.8e-13, "with_the_methods'_highest_and_lowest_ionisation_energies": [1.8e-13, 1.9e-13]}}, "on_G₀W₀'s_levels": {"G₀W₀_levels_[binding_eV,kinetic_eV,electrons,make-up]": [[7.8, 15.9, 2, "94% Te 5p"], [8.1, 45.2, 2, "75% N 2p"], [8.8, 44.3, 2, "66% N 2p"], [10.8, 28.4, 2, "37% Te 5p, 25% N 2p"], [11.9, 32.5, 2, "42% C 2p, 38% H 1s"], [12.5, 32.8, 4, "48% C 2p, 37% H 1s"], [12.8, 33.0, 2, "62% C 2p, 26% H 1s"], [13.2, 30.8, 2, "51% C 2p, 33% H 1s"], [13.7, 30.2, 4, "62% C 2p, 30% H 1s"], [13.9, 28.7, 2, "60% C 2p, 35% H 1s"], [14.2, 32.1, 2, "50% C 2p, 21% H 1s"], [14.7, 32.2, 2, "55% C 2p, 21% N 2p"], [15.1, 27.2, 4, "55% C 2p, 24% H 1s"], [15.7, 29.0, 4, "53% C 2p, 21% H 1s"], [16.2, 27.5, 2, "47% C 2p, 23% N 2p"], [18.0, 33.1, 2, "30% C 2p, 26% H 1s"], [19.3, 37.5, 2, "30% H 1s, 24% C 2s"], [20.5, 29.6, 2, "23% C 2s, 22% Te 5s"], [21.6, 38.4, 2, "37% C 2s, 30% H 1s"], [21.9, 31.9, 2, "31% C 2s, 23% H 1s"], [23.8, 37.7, 4, "53% C 2s, 26% H 1s"], [27.5, 45.5, 4, "44% N 2s, 26% C 2s"], [279.8, 435.5, 12, "99% C 1s", "DFT's"], [392.0, 601.4, 4, "100% N 1s", "DFT's"]], "BEB_cross_section_Å²": {"8 eV": 0.0801, "10 eV": 1.32, "12 eV": 2.74, "15 eV": 5.82, "20 eV": 12.2, "30 eV": 21.1, "50 eV": 27.9, "70 eV": 28.9, "100 eV": 27.7, "200 eV": 21.5, "500 eV": 12.4, "1000 eV": 7.43}, "its_peak": {"eV": 68, "Å²": 28.9}, "BEB_rate_coefficient_for_Maxwellian_electrons_m³_per_s": {"kT = 2 eV": 1.5e-15, "kT = 3 eV": 9.2e-15, "kT = 5 eV": 4.9e-14, "kT = 10 eV": 2.2e-13}, "agreement": "Its first level, at 7.77 eV, is 1% below ωB97M-V's vertical ionisation energy without its spin–orbit shift. Its peak is 14% above that on Hartree–Fock's levels, and its rate at kT = 3 eV is 30% above theirs."}, "in_ωB97M-V": {"dipole_moment_D": 1.18, "mean_polarisability_Å³": 19.8}, "atoms_in_ωB97X-D3(BJ)_Å": "Te 0.000 0.000 0.000; C -1.171 -1.204 3.426; C -0.154 -0.147 2.997; N -0.524 0.621 1.815; C -1.630 1.541 1.998; H -0.822 -1.736 4.326; H -2.149 -0.756 3.662; H -1.321 -1.945 2.627; H 0.817 -0.628 2.797; H 0.009 0.565 3.829; H -2.591 1.042 2.229; H -1.773 2.138 1.086; H -1.409 2.233 2.832; C -3.621 -1.187 0.095; C -2.559 -1.208 -1.004; N -1.204 -1.485 -0.547; C -0.973 -2.841 -0.085; H -3.682 -2.152 0.622; H -3.394 -0.409 0.839; H -4.616 -0.976 -0.330; H -2.548 -0.238 -1.526; H -2.827 -1.972 -1.759; H -1.248 -3.560 -0.879; H -1.554 -3.108 0.818; H 0.092 -2.979 0.149", "run_times": ["ωB97X-D3(BJ) relaxations of a neutral species, with its vibrations, and its single points in four functionals and with spin–orbit coupling, and its ions at that structure, its Hartree–Fock orbitals and its dipole in small fields, in PySCF (25 atoms): 1,040 s on 16 vCPUs (AMD EPYC).", "ωB97X-D3(BJ) single points of a neutral and its cation, with the neutral's Hartree–Fock orbitals and G0W0 levels, in PySCF (25 atoms): 147 s on 16 vCPUs (Intel Xeon)."]}